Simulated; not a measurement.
{"formula": "FePO4", "space_group": "Cmcm", "property": "band gap and magnetic moments under pressure", "method": {"name": "r²SCAN+U (U = 2.5 eV on Fe), from cells of slightly less and more volume with the shape and atoms relaxed, at 0 K", "program": "dft", "known_error": "In our tests of r²SCAN on nine mostly stiff crystals without moments, the gap's dE/d ln V was on average 1.0 eV from the measured one and its dE/dP 7 meV per GPa, though a soft crystal's error per GPa can be many times that, and those tests say nothing of a magnet's slopes."}, "notes": ["The remaining notes are on the crystal's structure and ground state.", "In our tests on oxides, the gap in r²SCAN with a U missed measured ones by 0.5 eV on average, and was about as often too wide as too narrow.", "r²SCAN+U can choose the wrong magnetic order, or give one to a crystal that really has none."], "caution": "Some of these results are doubtful; see the notes after them.", "values": {"gap_slope_with_pressure_meV_per_GPa": 0.1, "gap_slope_with_log_volume_eV": -0.01, "least_direct_gap_slope_with_log_volume_eV": -0.01, "log_moment_slope_with_log_volume": 0.07, "hydrostatic_bulk_modulus_GPa": 104}, "structure": {"cell": {"a": 5.233, "b": 7.805, "c": 6.363}, "sites": [["Fe", "4a", 0, 0, 0], ["P", "4c", 0, 0.3491, 0.25], ["O", "8f", 0, 0.2423, 0.0511], ["O", "8g", 0.2432, 0.4659, 0.25]], "relaxed_in": "r²SCAN+U (U = 2.5 eV on Fe)", "starting_structure": "a calculated one from the Materials Project"}, "measured": ["The measured bulk modulus is 104 ± 4 GPa, at room temperature, by neutron diffraction under pressure, on a powder (Bull et al., Materials Advances, 2021).", "A bulk modulus that is fitted to volumes under pressure depends on how fast the fit lets it rise with pressure, and can be off by several per cent. At room temperature it also tends to lie below its value at 0 K."], "ground_state": {"method": "r²SCAN+U", "program": "dft", "energy_above_hull_meV_per_atom": 0, "band_gap_eV": 2.32, "magnetic_order": "antiferromagnetic"}, "notes_on_the_results": {"notes": ["With 2% less and more volume (steps of 0.02 in ln V), and the shape and atoms relaxed, in the same magnetic order, the pressure changes by +2.17 and −1.99 GPa, which is a bulk modulus of 104 GPa. Each 1% of volume changes a by 0.10%, b by 0.40% and c by 0.49%.", "The r²SCAN+U gap changes by 0 meV when squeezed and by 0 meV when stretched, so dE/d ln V is −0.01 eV and dE/dP is 0.1 meV per GPa.", "The gap stays direct, so the least direct gap has nearly the same slope.", "The integral of the spin density's size, which is 0.79 μB per atom, changes by −0.14% when squeezed and by +0.14% when stretched, so d ln m/d ln V is 0.07.", "A slope of under 1 eV in the volume is within the method's error, so even its sign is unsure.", "The remaining notes are on the crystal's structure and ground state.", "In rougher runs, whose k-points may differ, another magnetic order has nearly the lowest one's energy, and a gap in r²SCAN+U that is about 0.3 eV narrower."]}, "run_times": {"this_property": ["r²SCAN+U relaxation in a fixed cell, 6 runs (12 atoms, 320 k-points, spin-polarised): from 16 s (2 steps) to 25 s (6 steps) on 16 vCPUs (AMD EPYC), summing to 2.0 min.", "r²SCAN+U single point with band energies, 3 runs (12 atoms, 320 k-points, bands at 71 k-points, spin-polarised): 12 to 14 s each on 16 vCPUs, summing to 39 s.", "Together these used 43 vCPU-minutes."]}}